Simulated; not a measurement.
{"formula": "Ag3Hf2F14", "space_group": "P-1", "property": "infrared spectrum", "method": {"name": "r²SCAN, from the harmonic vibrations at Γ and the Born charges, with those charges from Berry phases, and with the electronic permittivity in HSE06", "program": "dft", "known_error": "In our tests of r²SCAN on 200 measured infrared and Raman lines of 41 crystals, half of the frequencies were within 1.6% and nine in ten within 7%, soft ones worst, but no intensity was compared with a measurement; none of those tests was on a magnet."}, "notes": ["In our tests HSE06's electronic permittivity was 5% below the measured one in MnO, and 7 to 25% below PBEsol+U's in four oxides.", "By symmetry, the optical modes are 24Ag, seen in Raman spectra alone; and 30Au, seen in infrared spectra alone.", "Only a few kinds of bond are examined in naming a mode's motion, so it may also stretch others.", "The lines are at their harmonic, transverse frequencies. Stability away from Γ wasn't calculated. Intensities are areas, averaged over directions and for a mole of the formula as it's written. A relative one has the largest as 100, and is null where symmetry forbids the line. Only the main shares of the kinetic energy are given.", "The values leave out spin–orbit coupling.", "The remaining notes are on the crystal's structure and ground state.", "r²SCAN can choose the wrong magnetic order, or give one to a crystal that really has none."], "caution": "Some of these results are doubtful; see the notes after them.", "values": {"infrared_active_lines": 30, "strongest_line_cm-1": 446, "its_intensity_km_per_mol": 1187, "total_intensity_km_per_mol": 6859, "highest_polar_longitudinal_frequency_cm-1": 639, "lines": [{"frequency_cm-1": 49, "symmetry": "Au", "relative_intensity": 0, "raman_active": false, "kinetic_energy": "F 85%"}, {"frequency_cm-1": 63, "symmetry": "Ag", "relative_intensity": null, "raman_active": true, "kinetic_energy": "F 48%, Ag 31%, Hf 21%"}, {"frequency_cm-1": 65, "symmetry": "Au", "relative_intensity": 4, "raman_active": false, "kinetic_energy": "F 73%, Ag 23%"}, {"frequency_cm-1": 66, "symmetry": "Ag", "relative_intensity": null, "raman_active": true, "kinetic_energy": "F 59%, Hf 35%"}, {"frequency_cm-1": 75, "symmetry": "Au", "relative_intensity": 0, "raman_active": false, "kinetic_energy": "F 78%, Ag 19%"}, {"frequency_cm-1": 77, "symmetry": "Ag", "relative_intensity": null, "raman_active": true, "kinetic_energy": "Ag 68%, F 28%"}, {"frequency_cm-1": 79, "symmetry": "Au", "relative_intensity": 2, "raman_active": false, "kinetic_energy": "F 72%, Ag 25%"}, {"frequency_cm-1": 79, "symmetry": "Ag", "relative_intensity": null, "raman_active": true, "kinetic_energy": "F 84%"}, {"frequency_cm-1": 96, "symmetry": "Ag", "relative_intensity": null, "raman_active": true, "kinetic_energy": "F 79%"}, {"frequency_cm-1": 99, "symmetry": "Au", "relative_intensity": 0, "raman_active": false, "kinetic_energy": "F 70%, Ag 26%"}, {"frequency_cm-1": 101, "symmetry": "Au", "relative_intensity": 0, "raman_active": false, "kinetic_energy": "F 76%, Ag 22%"}, {"frequency_cm-1": 106, "symmetry": "Ag", "relative_intensity": null, "raman_active": true, "kinetic_energy": "F 80%"}, {"frequency_cm-1": 115, "symmetry": "Au", "relative_intensity": 0, "raman_active": false, "kinetic_energy": "F 52%, Ag 40%"}, {"frequency_cm-1": 125, "symmetry": "Au", "relative_intensity": 5, "raman_active": false, "kinetic_energy": "Ag 63%, F 31%"}, {"frequency_cm-1": 136, "symmetry": "Ag", "relative_intensity": null, "raman_active": true, "kinetic_energy": "F 73%, Hf 21%"}, {"frequency_cm-1": 142, "symmetry": "Au", "relative_intensity": 3, "raman_active": false, "kinetic_energy": "F 66%, Ag 28%"}, {"frequency_cm-1": 143, "symmetry": "Ag", "relative_intensity": null, "raman_active": true, "kinetic_energy": "F 68%, Ag 25%"}, {"frequency_cm-1": 146, "symmetry": "Au", "relative_intensity": 10, "raman_active": false, "kinetic_energy": "F 72%, Ag 26%"}, {"frequency_cm-1": 157, "symmetry": "Au", "relative_intensity": 14, "raman_active": false, "kinetic_energy": "F 66%, Ag 21%"}, {"frequency_cm-1": 165, "symmetry": "Ag", "relative_intensity": null, "raman_active": true, "kinetic_energy": "F 56%, Hf 39%"}, {"frequency_cm-1": 167, "symmetry": "Au", "relative_intensity": 13, "raman_active": false, "kinetic_energy": "F 56%, Ag 35%"}, {"frequency_cm-1": 170, "symmetry": "Ag", "relative_intensity": null, "raman_active": true, "kinetic_energy": "F 60%, Hf 35%"}, {"frequency_cm-1": 175, "symmetry": "Au", "relative_intensity": 7, "raman_active": false, "kinetic_energy": "Ag 37%, F 34%, Hf 29%"}, {"frequency_cm-1": 185, "symmetry": "Ag", "relative_intensity": null, "raman_active": true, "kinetic_energy": "F 72%, Hf 25%"}, {"frequency_cm-1": 201, "symmetry": "Au", "relative_intensity": 3, "raman_active": false, "kinetic_energy": "F 76%"}, {"frequency_cm-1": 205, "symmetry": "Au", "relative_intensity": 5, "raman_active": false, "kinetic_energy": "F 84%"}, {"frequency_cm-1": 207, "symmetry": "Ag", "relative_intensity": null, "raman_active": true, "kinetic_energy": "F 77%, Hf 16%"}, {"frequency_cm-1": 228, "symmetry": "Ag", "relative_intensity": null, "raman_active": true, "kinetic_energy": "Ag 61%, F 30%"}, {"frequency_cm-1": 230, "symmetry": "Au", "relative_intensity": 8, "raman_active": false, "kinetic_energy": "F 84%"}, {"frequency_cm-1": 236, "symmetry": "Au", "relative_intensity": 4, "raman_active": false, "kinetic_energy": "F 91%"}, {"frequency_cm-1": 238, "symmetry": "Ag", "relative_intensity": null, "raman_active": true, "kinetic_energy": "F 80%, Ag 18%"}, {"frequency_cm-1": 258, "symmetry": "Au", "relative_intensity": 15, "raman_active": false, "kinetic_energy": "F 50%, Hf 30%, Ag 20%"}, {"frequency_cm-1": 259, "symmetry": "Ag", "relative_intensity": null, "raman_active": true, "kinetic_energy": "F 59%, Ag 28%"}, {"frequency_cm-1": 288, "symmetry": "Au", "relative_intensity": 22, "raman_active": false, "kinetic_energy": "F 76%, Ag 22%"}, {"frequency_cm-1": 294, "symmetry": "Ag", "relative_intensity": null, "raman_active": true, "kinetic_energy": "F 92%"}, {"frequency_cm-1": 299, "symmetry": "Au", "relative_intensity": 9, "raman_active": false, "kinetic_energy": "F 83%, Ag 16%"}, {"frequency_cm-1": 320, "symmetry": "Ag", "relative_intensity": null, "raman_active": true, "kinetic_energy": "F 87%"}, {"frequency_cm-1": 341, "symmetry": "Au", "relative_intensity": 43, "raman_active": false, "kinetic_energy": "F 93%", "motion": "stretches Hf–F"}, {"frequency_cm-1": 360, "symmetry": "Au", "relative_intensity": 92, "raman_active": false, "kinetic_energy": "F 86%", "motion": "stretches Ag–F"}, {"frequency_cm-1": 371, "symmetry": "Ag", "relative_intensity": null, "raman_active": true, "kinetic_energy": "F 96%", "motion": "stretches Ag–F and Hf–F"}, {"frequency_cm-1": 375, "symmetry": "Au", "relative_intensity": 0, "raman_active": false, "kinetic_energy": "F 100%"}, {"frequency_cm-1": 387, "symmetry": "Ag", "relative_intensity": null, "raman_active": true, "kinetic_energy": "F 94%"}, {"frequency_cm-1": 418, "symmetry": "Au", "relative_intensity": 31, "raman_active": false, "kinetic_energy": "F 98%", "motion": "stretches Hf–F"}, {"frequency_cm-1": 425, "symmetry": "Ag", "relative_intensity": null, "raman_active": true, "kinetic_energy": "F 97%", "motion": "stretches Hf–F"}, {"frequency_cm-1": 446, "symmetry": "Au", "relative_intensity": 100, "raman_active": false, "kinetic_energy": "F 95%", "motion": "stretches Hf–F and Ag–F"}, {"frequency_cm-1": 452, "symmetry": "Ag", "relative_intensity": null, "raman_active": true, "kinetic_energy": "F 95%", "motion": "stretches Hf–F and Ag–F"}, {"frequency_cm-1": 470, "symmetry": "Au", "relative_intensity": 66, "raman_active": false, "kinetic_energy": "F 93%", "motion": "stretches Ag–F and Hf–F"}, {"frequency_cm-1": 479, "symmetry": "Au", "relative_intensity": 42, "raman_active": false, "kinetic_energy": "F 96%", "motion": "stretches Ag–F and Hf–F"}, {"frequency_cm-1": 512, "symmetry": "Ag", "relative_intensity": null, "raman_active": true, "kinetic_energy": "F 98%", "motion": "stretches Hf–F and Ag–F"}, {"frequency_cm-1": 526, "symmetry": "Au", "relative_intensity": 53, "raman_active": false, "kinetic_energy": "F 92%", "motion": "stretches Hf–F and Ag–F"}, {"frequency_cm-1": 528, "symmetry": "Au", "relative_intensity": 18, "raman_active": false, "kinetic_energy": "F 91%", "motion": "stretches Ag–F"}, {"frequency_cm-1": 542, "symmetry": "Ag", "relative_intensity": null, "raman_active": true, "kinetic_energy": "F 90%", "motion": "stretches Hf–F and Ag–F"}, {"frequency_cm-1": 618, "symmetry": "Ag", "relative_intensity": null, "raman_active": true, "kinetic_energy": "F 98%", "motion": "stretches Hf–F and Ag–F"}, {"frequency_cm-1": 622, "symmetry": "Au", "relative_intensity": 6, "raman_active": false, "kinetic_energy": "F 97%", "motion": "stretches Hf–F and Ag–F"}]}, "structure": {"cell": {"a": 5.635, "b": 5.688, "c": 9.214, "alpha": 87.82, "beta": 88.52, "gamma": 71.94}, "sites": [["Ag", "1a", 0, 0, 0], ["Ag", "2i", 0.1835, 0.1924, 0.6077], ["Hf", "2i", 0.4052, 0.4063, 0.2138], ["F", "1b", 0, 0, 0.5], ["F", "1e", 0.5, 0.5, 0], ["F", "2i", 0.157, 0.2852, 0.1264], ["F", "2i", 0.1591, 0.5097, 0.3899], ["F", "2i", 0.1722, 0.7639, 0.1728], ["F", "2i", 0.31, 0.8965, 0.8573], ["F", "2i", 0.3582, 0.4214, 0.712], ["F", "2i", 0.4966, 0.8599, 0.6184]], "relaxed_in": "r²SCAN", "starting_structure": "a measured one from the Crystallography Open Database"}, "ground_state": {"method": "r²SCAN", "program": "dft", "energy_above_hull_meV_per_atom": 25, "magnetic_order": "antiferromagnetic"}, "notes_on_the_results": {"notes": ["The second strongest line, at 360 cm⁻¹, is 92% as strong as the strongest, so a small error could make them change places.", "The Born charges, as means over directions and each element's atoms, are 2.23 for Ag, 5.37 for Hf and −1.24 for F. A line's dipole needn't follow from the mean Born charges, since their principal values run from 1.73 to 2.80 for Ag and from −3.63 to 0.27 for F.", "The remaining notes are on the crystal's structure and ground state.", "The crystal's relaxation began in space group C2/m with 19 atoms in the primitive cell, and didn't keep that symmetry.", "Without a U, the gap in r²SCAN of a compound with moments on an open d shell can be several times too narrow."]}, "run_times": {"this_property": ["r²SCAN finite-difference Γ-point phonons with their ground state (38 atoms, 54 k-points, spin-polarised): 53 min on 16 vCPUs (AMD EPYC).", "r²SCAN single point with Berry-phase polarisation, 58 runs (38 atoms, 112 k-points, spin-polarised): 62 s to 3.7 min each on 16 vCPUs (AMD EPYC), summing to 2.9 h.", "HSE06 single point (38 atoms, 16 k-points, spin-polarised): 1.9 min on 16 vCPUs (AMD EPYC).", "HSE06 DFPT permittivity and Born charges with their ground state (38 atoms, 16 k-points, further k-points of its own for the field's response, spin-polarised): 32 min on 32 vCPUs (AMD EPYC).", "Together these used 79 vCPU-hours."]}}